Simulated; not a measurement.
{"formula": "KLiInCl3", "space_group": "P2_1/m", "property": "refractive index and optical absorption", "method": {"name": "r²SCAN+rVV10 by independent particles, moved to HSE06's gap, without excitons, local fields, phonons or spin–orbit coupling", "program": "dft", "known_error": "In our tests on 54 crystals with direct gaps over 1.2 eV, it missed the refractive index measured below the gap by 3% on average, while Abbe numbers were about a quarter too high, and absorption near the edge was often only half the measured."}, "notes": ["The onsets share the error of HSE06's gap. In our tests on 31 oxides and halides of Zn, Cd, Ga, In, Ge, Sn or Sb, HSE06's gap was nearly always narrower than the measured one, by 0.55 eV on average.", "Coordinates of k are in the reciprocal axes of the conventional cell.", "The remaining notes are on the crystal's structure and ground state.", "The gap of a halide in r²SCAN+rVV10 is typically 25 to 35% too narrow, by our tests."], "structure": {"cell": {"a": 9.14, "b": 4.032, "c": 9.222, "beta": 89.81}, "sites": [["K", "2e", 0.1751, 0.25, 0.131], ["Li", "2e", 0.5812, 0.25, 0.1049], ["In", "2e", 0.2052, 0.25, 0.5967], ["Cl", "2e", 0.5459, 0.25, 0.8453], ["Cl", "2e", 0.8326, 0.25, 0.132], ["Cl", "2e", 0.9054, 0.25, 0.6308]], "relaxed_in": "r²SCAN+rVV10", "starting_structure": "a calculated one from the Alexandria database"}, "values": {"refractive_index_at_long_wavelengths": 1.79, "electronic_permittivity": 3.19, "refractive_index_at_589_nm": 1.84, "refractive_index_at_589_nm_by_polarisation": {"at 24° from a": 1.81, "at 24° from c": 1.85, "along b": 1.87}, "birefringence_at_long_wavelengths": 0.04, "birefringence_at_589_nm": 0.062, "abbe_number": 18, "onset_of_direct_absorption_at_1_per_μm_eV": 4.03, "onset_above_band_gap_eV": 0.17, "onset_of_direct_absorption_at_10_per_μm_eV": 4.06, "direct_absorption_at_589_nm_per_μm": 0, "efficiency_of_an_ideal_solar_cell_0.5_μm_thick_by_direct_absorption_percent": 0.0}, "ground_state": {"method": "r²SCAN+rVV10", "program": "dft", "energy_above_hull_meV_per_atom": 66, "magnetic_order": "none"}, "notes_on_the_results": {"notes": ["Every transition is moved up by 0.49 eV, which makes the least direct gap 4.03 eV, as in HSE06. The band gap in HSE06 is 3.86 eV, and without phonons nothing is absorbed between the two.", "The transition across r²SCAN+rVV10's least direct gap, at a point near k = (0.48, 0.46, −0.39), is allowed: its Kane energy 2|p|²/m is 1.72 eV, as a mean over polarisations. That is summed over the 2 transitions within about 0.03 eV of the lowest. Another strong transition lies only 0.12 eV higher, and isn't counted.", "Some polarisation reaches 1 per μm at 4.03 eV, and at 4.29 eV all of them do, a spread of 0.26 eV. The first polarisation lies along b and the last at 10° from c, 90° apart.", "Up to 11 eV, the mean ε₂, smoothed by 0.1 eV, has 5 peaks, of which the lowest in energy and the most prominent are 2.3 at 4.2 eV, 4.5 at 5.8 eV, 2.8 at 8.0 eV and 2.7 at 9.8 eV."]}, "run_times": {"this_property": ["HSE06 single point with band energies (12 atoms, 20 k-points, bands at 8 k-points): 16 s on 16 vCPUs (Intel Xeon).", "r²SCAN+rVV10 single point with independent-particle optics (12 atoms, 63 k-points, 107 bands, k·p interpolation between the k-points): 1.7 min on 4 vCPUs (Intel Xeon).", "r²SCAN+rVV10 single point with independent-particle optics (12 atoms, 63 k-points, 1 k-point for the optics, 30 empty bands): 60 s on 4 vCPUs (Intel Xeon).", "Together these used 15 vCPU-minutes."]}}